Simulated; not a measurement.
{"formula": "Ge7Si25", "space_group": "P1", "property": "point defect", "of": {"defect": "Al on Ge's site", "site": ["Ge", "1a", 0.9951, 0.9949, 0.2534]}, "method": {"name": "r²SCAN supercell at one k-point, searched from several starting structures in PBEsol, corrected for its size, and set against HSE06's band edges", "program": "VASP 6.6.1, with our DFT code for the band edges and the permittivity, and pydefect 0.10.1 for the correction", "known_error": "Twenty-four acceptors' levels were 0.26 eV from measured ones on average, and mostly too deep; formation energies were 0.5 eV off for Schottky and Frenkel pairs, nearly all in halides, and a like calculation of neutral oxygen vacancies was 0.8 eV off."}, "notes": ["Only the nearest neighbours are listed, so longer bonds may be left out."], "values": {"host_band_gap_eV": 1.06, "stable_charges": [0, -1], "transition_levels": [{"charges": "0/-1", "above_valence_band_eV": 0.03, "below_conduction_band_eV": 1.03, "kind": "shallow acceptor"}], "formation_energy_with_fermi_level_at_valence_band_top_eV": {"0": 1.01, "-1": 1.04}, "formation_energy_with_fermi_level_in_mid_gap_eV": 0.51, "growth_for_these_energies": {"favours_the_defect": "most", "chemical_potentials_from_elements_at_0_K_eV": {"Al": 0.0, "Ge": 0.0}, "in_equilibrium_with": ["the phases into which the crystal would decompose, in its place", "elemental Al", "elemental Si"]}}, "structure": {"cell": {"a": 6.721, "b": 6.722, "c": 15.523, "alpha": 90, "beta": 90, "gamma": 70.53}, "sites": [["Ge", "1a", 0, 0, 0], ["Ge", "1a", 0.0003, 0.5004, 0.1248], ["Ge", "1a", 0.3725, 0.873, 0.7513], ["Ge", "1a", 0.3789, 0.8723, 0.2521], ["Ge", "1a", 0.8712, 0.3775, 0.2544], ["Ge", "1a", 0.8729, 0.3722, 0.751], ["Ge", "1a", 0.9951, 0.9949, 0.2534], ["Si", "1a", -0.0001, 0.4999, 0.3804], ["Si", "1a", -0.0005, 0.4994, 0.625], ["Si", "1a", -0.0003, 0.4998, 0.8767], ["Si", "1a", 0.3733, 0.3736, 0.3782], ["Si", "1a", 0.373, 0.3732, 0.6259], ["Si", "1a", 0.3732, 0.3735, 0.8771], ["Si", "1a", 0.3729, 0.8734, 0.5022], ["Si", "1a", 0.3786, 0.8727, 0.0012], ["Si", "1a", 0.3792, 0.3729, 0.1258], ["Si", "1a", 0.4953, 0.4953, 0.2525], ["Si", "1a", 0.4949, 0.4948, 0.7514], ["Si", "1a", 0.5003, 0.0002, 0.1249], ["Si", "1a", 0.4998, -0.0002, 0.3795], ["Si", "1a", 0.4995, -0.0004, 0.625], ["Si", "1a", 0.4999, -0.0003, 0.8775], ["Si", "1a", 0.5, 0.4998, 0.0009], ["Si", "1a", 0.4995, 0.4995, 0.5021], ["Si", "1a", 0.8705, 0.8768, 0.1257], ["Si", "1a", 0.8716, 0.3773, 0.9991], ["Si", "1a", 0.8722, 0.8719, 0.3808], ["Si", "1a", 0.8722, 0.8718, 0.8747], ["Si", "1a", 0.8733, 0.3726, 0.5026], ["Si", "1a", 0.8728, 0.8726, 0.6259], ["Si", "1a", 0.9948, 0.9947, 0.7506], ["Si", "1a", 0.9995, 0.9994, 0.503]], "relaxed_in": "r²SCAN", "starting_structure": "a calculated one from the Open Quantum Materials Database"}, "ground_state": {"method": "r²SCAN", "program": "our DFT code", "energy_above_hull_meV_per_atom": 6, "magnetic_order": "none"}, "notes_on_the_results": {"notes": ["Charges from +1 to −1 were calculated, in a supercell of 96 atoms whose images lie 11.0 Å apart. There, at one mean-value k-point, away from Γ, VASP relaxed eight defect structures with PBEsol, and then, with r²SCAN, the best at each charge that the defect held. A relaxation stops, often at its first step in the second functional, once it is predicted to gain under 4 meV more in the first or 8 meV in the second, and that gain is counted. One that runs out of steps may have up to 50 meV left. The size correction (after Kumagai and Oba) uses a static permittivity of 12.3. Of three sites it is on the one that is lowest at a charge of −1, by 0.03 and 0.08 eV in PBEsol. Its other charges were started only there, and on another site its levels may differ. Of the seven sites that Ge has, only three were calculated.", "Aligned by the mean electrostatic potential, HSE06's valence-band top lies 0.23 eV below r²SCAN's, and its conduction-band bottom 0.11 eV above r²SCAN's, whose gap is 0.72 eV with the supercell's settings. Unless it is said below, a deep level stays put while those edges move, so its depth changes by that edge's shift.", "The level (0/−1) is shallow: no deeper state of its hole was found by a search that began in PBEsol, and a hydrogen-like model with a calculated band mass of 0.32 free-electron masses binds it by roughly 0.029 eV.", "At a charge of −1, it has 2 Si at 2.41 Å and 2 Ge at 2.43 Å, where Ge had 2 Si at 2.39 Å and 2 Ge at 2.43 Å.", "These energies put the crystal 6 meV per atom above its competing phases of other formulas, which is within the functional's error, so it is taken as level with them, which narrows the chemical potentials' range or fixes them.", "With the Fermi level less than 0.02 eV below the conduction-band bottom its energy is below zero, so it would form until it had pushed the Fermi level back.", "The remaining notes are on the crystal's structure and ground state.", "At its size, the gap in r²SCAN is typically 20 to 40% too narrow, by our tests, and can be under half the real one."]}, "run_times": {"this_property": ["Our DFT code, r²SCAN single point (32 atoms, 18 k-points): 12 s on 16 vCPUs (AMD EPYC).", "Our DFT code, HSE06 single point with band energies (32 atoms, 18 k-points, bands at 4 k-points): 5.1 min on 32 vCPUs (AMD EPYC).", "Our DFT code, r²SCAN single point with band energies (32 atoms, 40 k-points, bands at 4 k-points): 24 s on 16 vCPUs (AMD EPYC).", "Our DFT code, r²SCAN DFPT Γ-point phonons, permittivity and Born charges with their ground state (32 atoms, 32 k-points, 147-point k-mesh for the density and further k-points of its own for the field's response): 22 min on 16 vCPUs (AMD EPYC).", "pydefect, finite-size charge corrections, 7 runs: 1 to 4 s each on 4 vCPUs (AMD EPYC), summing to 16 s.", "Its runs, timed or not, include those on the perfect crystal, and any on an element, but not those behind its hull of competing phases."]}}